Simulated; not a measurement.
{"formula": "ScCo2", "space_group": "Fd-3m", "property": "relaxed structure and ground state", "method": {"name": "PBEsol", "program": "dft", "in_general": "The crystal is relaxed with density functional theory in a plane-wave PAW code, using PBEsol, a GGA functional, with spin. DFT starts from a learned potential's guess (PET-MAD or PET-OMat) where that lies near the starting structure, and from the starting structure too where the guess goes far. A few collinear magnetic orders are tried wherever a moment survives, and the relaxation keeps the starting symmetry unless such an order lowers it. All this is at 0 K, for perfectly ordered crystals, without zero-point energy, spin–orbit coupling, a Hubbard U or long-range dispersion forces."}, "caution": "Some of these results are doubtful; see the notes after them.", "values": {"volume_Å3_per_atom": 12.78, "density_g_per_cm3": 7.05, "formation_energy_eV_per_atom": -0.37, "band_gap_eV": 0.0, "magnetic_order": "none"}, "structure": {"origin_choice": 2, "cell": {"a": 6.743}, "sites": [["Sc", "8a", 0.125, 0.125, 0.125], ["Co", "16d", 0.5, 0.5, 0.5]], "relaxed_in": "PBEsol", "starting_structure": "a measured one from the Crystallography Open Database", "before_relaxation": {"space_group": "Fd-3m", "origin_choice": 2, "cell": {"a": 6.89}, "sites": [["Sc", "8a", 0.125, 0.125, 0.125], ["Co", "16d", 0.5, 0.5, 0.5]]}}, "measured": ["Measured at an unlisted temperature: a = 6.890 Å (Voprosy Teorii i Primeneniya Redkozem Metal., Akad. Nauk SSSR 1983, 153, 1964; COD 1524430). The relaxed volume is 6.3% smaller."], "notes_on_the_results": {"notes": ["Relaxed ScCo₂: space group Fd-3m, 6 atoms in the primitive cell, 12.78 Å³ per atom, 7.05 g/cm³", "Neighbours: Sc has 12 Co at 2.80 Å and 4 Sc at 2.92 Å. Co has 6 Co at 2.38 Å and 6 Sc at 2.80 Å [icosahedron].", "Formation energy: −0.370 eV per atom, from hcp Sc (space group P6_3/mmc) and ferromagnetic hcp Co (space group P6_3/mmc).", "Magnetism: undecided, since the lowest states are too close to rank with confidence. One has a net moment of 1.4 μB per formula unit, and the results here are for another, which has no moments.", "This is the lowest state found from seven collinear starts. On the structure relaxed from parallel spins, rougher runs with fewer k-points give the states these energies in meV per Co, by the share of Co–Co pairs that are opposed: parallel (0.9 μB on Co), 0; half at 4.15 Å (0.3 μB on only 3/4 of the Co), +0.5; no moments, +3.1. With each relaxed and with the full k-points, this state lies 0.8 meV per Co below parallel spins.", "Band gap (PBEsol): none, so it is a metal. The density of states at the Fermi level, averaged over about 0.1 eV, is 0.99 per eV per atom."]}, "run_times": {"this_calculation": ["PBEsol single point, 11 runs: from 3 s (6 atoms, 432 k-points, light settings) to 33 s (12 atoms, 256 k-points, spin-polarised, light settings) on 4 vCPUs, summing to 1.9 min.", "PBEsol relaxation, 2 runs (6 atoms, 8×8×8 k-mesh): 4 s (5 steps) and 9 s (spin-polarised, 4 steps) on 4 vCPUs (Intel Xeon).", "PBEsol relaxation, 2 runs (12 atoms, 256 k-points, spin-polarised, 7 steps): 15 to 25 s each on 16 vCPUs.", "PBEsol single point, 2 runs (6 atoms, 432 k-points, spin-polarised, light settings): 19 to 34 s each on 4 vCPUs (Intel Xeon).", "PBEsol single point with band energies (6 atoms, 8×8×8 k-mesh, bands at 108 k-points): 5 s on 4 vCPUs (AMD EPYC).", "Together these used 23 vCPU-minutes."]}}